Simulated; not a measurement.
{"formula": "RbKTeO4", "space_group": "Ama2", "property": "refractive index and optical absorption", "method": {"name": "r²SCAN by independent particles, moved to HSE06's gap, without excitons, local fields, phonons or spin–orbit coupling", "program": "dft", "known_error": "In our tests on 54 crystals with direct gaps over 1.2 eV, it missed the refractive index measured below the gap by 3% on average, while Abbe numbers were about a quarter too high, and absorption near the edge was often only half the measured."}, "notes": ["If p, d or f levels of Te form a band edge, spin–orbit coupling mixes them, which can brighten a weak or forbidden transition, though not one that parity forbids, and can shrink the spread between polarisations.", "The remaining notes are on the crystal's structure and ground state.", "The gap in r²SCAN is typically 20 to 30% too narrow, by our tests."], "values": {"refractive_index_at_long_wavelengths": 1.62, "electronic_permittivity": 2.62, "refractive_index_at_589_nm": 1.64, "refractive_index_at_589_nm_by_polarisation": {"along a": 1.64, "along b": 1.65, "along c": 1.64}, "birefringence_at_long_wavelengths": 0.01, "birefringence_at_589_nm": 0.01, "abbe_number": 37, "onset_of_direct_absorption_at_1_per_μm_eV": 5.18, "onset_above_band_gap_eV": 0.48, "onset_of_direct_absorption_at_10_per_μm_eV": 5.46, "direct_absorption_at_589_nm_per_μm": 0, "efficiency_of_an_ideal_solar_cell_0.5_μm_thick_by_direct_absorption_percent": 0.0}, "structure": {"cell": {"a": 8.366, "b": 10.69, "c": 6.532}, "sites": [["Rb", "4b", 0.25, 0.1916, 0], ["K", "4a", 0, 0, 0.4931], ["Te", "4b", 0.25, 0.3453, 0.4861], ["O", "4b", 0.25, 0.4375, 0.722], ["O", "4b", 0.25, 0.4531, 0.2685], ["O", "8c", 0.0748, 0.2455, 0.4715]], "relaxed_in": "r²SCAN", "starting_structure": "a calculated one, made by putting other elements into a structure from the Materials Project or the Crystallography Open Database and relaxing it with the learned potential PET-OMat"}, "ground_state": {"method": "r²SCAN", "program": "dft", "energy_above_hull_meV_per_atom": 29, "magnetic_order": "none"}, "notes_on_the_results": {"notes": ["Every transition is moved up by 1.21 eV, which makes the least direct gap 4.71 eV, as in HSE06. That is also its band gap, to within 0.02 eV.", "The transition across r²SCAN's least direct gap, at Γ, is forbidden or nearly so: its Kane energy 2|p|²/m is under 0.01 eV. The first transition at that point whose mean Kane energy is 1 eV or more lies 0.49 eV higher.", "Direct absorption that is under 1 per μm, but can still matter in a thick piece, begins at the least direct gap of 4.71 eV.", "Some polarisation reaches 1 per μm at 5.04 eV, and at 5.32 eV all of them do, a spread of 0.27 eV. By axis, it is first reached at 5.24 eV along a, 5.32 eV along b and 5.04 eV along c.", "Up to 12 eV, the mean ε₂, smoothed by 0.1 eV, has peaks of 4.1 at 6.5 eV, 4.6 at 9.3 eV, 1.9 at 10.1 eV and 2.9 at 11.8 eV.", "The onsets share the error of HSE06's gap. In our tests on crystals other than halides to which it gave 4 to 6 eV, HSE06 missed 14 measured band gaps by 0.4 eV on average, nearly always too narrow, and 28 edges of absorption by as much, either way."]}, "run_times": {"this_property": ["HSE06 single point with band energies (14 atoms, 3×3×3 k-mesh, bands at 5 k-points): 60 s on 16 vCPUs (Intel Xeon).", "r²SCAN single point with independent-particle optics (14 atoms, 60 k-points, 30-point k-mesh for the optics, 114 bands, k·p interpolation between the k-points): 36 s on 4 vCPUs (AMD EPYC).", "r²SCAN single point with independent-particle optics (14 atoms, 60 k-points, 1 k-point for the optics, 30 empty bands): 16 s on 4 vCPUs (AMD EPYC).", "Together these used 19 vCPU-minutes."]}}